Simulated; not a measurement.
{"formula": "HgZnSe2", "space_group": "Pmn2_1", "property": "electronic permittivity and Born charges", "method": {"name": "HSE06 perturbation theory, with the ions held, on the structure from r²SCAN+rVV10", "program": "dft", "known_error": "In our tests of HSE06 on 19 crystals without moments, the electronic permittivity was typically 2% from the measured one, and at worst 35% too low."}, "notes": ["The structure's stability wasn't tested in HSE06.", "The values leave out spin–orbit coupling."], "caution": "Some of these results are doubtful; see the notes after them.", "structure": {"cell": {"a": 4.133, "b": 8.349, "c": 5.893}, "sites": [["Hg", "2a", 0, 0.1431, 0], ["Zn", "2a", 0, 0.6184, 0.0017], ["Se", "2a", 0, 0.3952, 0.7301], ["Se", "2a", 0, 0.864, 0.7813]], "relaxed_in": "r²SCAN+rVV10", "starting_structure": "a calculated one from the Alexandria database"}, "values": {"electronic_permittivity": null, "refractive_index": null, "principal_refractive_indices": null, "birefringence": null, "reflectance_below_the_gap": null, "electronic_polarisability_Å3_per_formula_unit": null, "electronic_permittivity_tensor": null, "born_charges_e": null}, "ground_state": {"method": "r²SCAN+rVV10", "program": "dft", "energy_above_hull_meV_per_atom": 24, "magnetic_order": "none"}, "notes_on_the_results": {"notes": ["The numbers that follow are only as calculated, and are too unsure to count as results. The response to a field didn't converge with the k-points of our usual mesh, and no finer one was run. The DFT code puts the error of ε∞ at 0.93.", "Electronic permittivity ε∞, with the ions held: 7.63 along a, 7.86 along b and 7.62 along c, with a mean of 7.71. Well below the gap and above the vibrations, the mean gives a refractive index of 2.776, and the birefringence is 0.044.", "Born charges in e, as means over directions: Hg +2.67, Zn +2.15, Se1 −2.34, Se2 −2.49.", "Where the gap without exact exchange is narrow or closed, as it is here, HSE06's electronic permittivity can be far off.", "The remaining notes are on the crystal's structure and ground state.", "Another structure of this formula, one from Alexandria in space group I-42d, lies 7 meV per atom below the crystal.", "In r²SCAN+rVV10, a gap as narrow as this crystal's is often half the real one, or less."]}, "run_times": {"this_property": ["HSE06 single point (8 atoms, 54 k-points): 20 s on 16 vCPUs (AMD EPYC).", "HSE06 DFPT permittivity and Born charges with their ground state (8 atoms, 54 k-points, 576-point k-mesh for the field's response in a reduced basis, 18-point k-mesh for the exact exchange in that response): 18 min on 32 vCPUs (Intel Xeon).", "Together these used 9.8 vCPU-hours."]}}